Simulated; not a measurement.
{"formula": "Zn2MnSbO6", "space_group": "P2_1/m", "property": "orbital make-up of the electronic states", "method": {"name": "r²SCAN+U (U = 1.7 eV on Mn), with Löwdin's projections of the states", "program": "our DFT code", "known_error": "In our tests on eleven compounds of Cr to Ni, VASP's U, which acts on other orbitals than our DFT code's, gave the d states 1 to 9 points more of the valence edge, in one made the lowest empty state another band's, and moved the d states' centre up by up to 0.4 eV and the anion's p down by up to 0.6 in the five where those were compared, while another choice of orbitals often changes a share by 10 to 60% of itself."}, "notes": ["Our DFT code projects the states on free atoms' orbitals, made orthogonal by Löwdin's method, and our own script averages over energy, so counts and shares are approximate.", "A shell's centre is the mean energy of the middle 80% of its filled states, over all its element's atoms, and its marks are the means around their 10% and 90% points. Its count includes its share of the bonds, so a formally empty shell has one too.", "What a shell has below the lowest energy that is counted, as in the 2s bands of N, O and F, is left out, so its count can be short.", "In our tests against measurement (in arXiv:1505.05245 and arXiv:2007.11150), r²SCAN put the d states of Zn and Cd 1.6 to 3.2 eV too high.", "Energies are from the valence-band top, and states are counted down to −12 eV, or −17 for Zn 3d and Sb 5s. A shell may have gaps between its marks, so its centre is a mean and needn't be a level. Weight in a distant band can pull a mark far out, and the centre too.", "The U lowers the filled states of the shell that it acts on and raises the empty ones, so these figures depend on its size.", "The shares of the highest filled and the lowest empty state are means over any states that are degenerate with them. Those within 0.3 eV can differ, since a flatter band nearby can outweigh that state.", "The rest of the states lies in shells that aren't named, such as most elements' outer s, or in no orbital, as between the atoms. Most metals' empty p shells aren't projected on, so their neighbours' counts and shares take in part of that weight.", "These states are calculated without spin–orbit coupling, which would split Sb 5p.", "The remaining notes are on the crystal's structure and ground state.", "In our tests on oxides, the gap in r²SCAN with a U missed measured ones by 0.5 eV on average, and was about as often too wide as too narrow.", "r²SCAN+U can choose the wrong magnetic order, or give one to a crystal that really has none."], "caution": "The crystal's structure or ground state is in some doubt; see the notes after the results.", "structure": {"cell": {"a": 5.25, "b": 7.557, "c": 5.279, "beta": 93.97}, "sites": [["Zn", "2e", 0.0156, 0.25, 0.5403], ["Zn", "2e", 0.5545, 0.25, 0.0217], ["Mn", "2a", 0, 0, 0], ["Sb", "2d", 0.5, 0, 0.5], ["O", "2e", 0.4123, 0.25, 0.6286], ["O", "2e", 0.9196, 0.25, 0.8988], ["O", "4f", 0.1931, 0.5714, 0.6547], ["O", "4f", 0.3219, 0.0634, 0.169]], "relaxed_in": "r²SCAN+U (U = 1.7 eV on Mn)", "starting_structure": "a calculated one from the Alexandria database"}, "values": {"filled_shells": {"Zn 3d": {"electrons_per_atom": 9.9, "centre_eV": -5.3, "lower_mark_eV": -6.3, "upper_mark_eV": -3.4}, "Mn 3d": {"electrons_per_atom": 4.9, "centre_eV": -3.72, "lower_mark_eV": -6.1, "upper_mark_eV": -1.1}, "Sb 5s": {"electrons_per_atom": 0.7, "centre_eV": -9.13, "lower_mark_eV": -9.7, "upper_mark_eV": -6.1}, "Sb 5p": {"electrons_per_atom": 1.1, "centre_eV": -5.86, "lower_mark_eV": -7.2, "upper_mark_eV": -3.1}, "O 2p": {"electrons_per_atom": 5.2, "centre_eV": -3.58, "lower_mark_eV": -6.7, "upper_mark_eV": -1.3}}, "shares_within_0.3_eV_of_the_valence_band_top_percent": {"O 2p": 54, "Mn 3d": 37, "Zn 3d": 2, "Sb 5p": 1, "Sb 5s": 1, "the rest": 5}, "shares_within_0.3_eV_of_the_conduction_band_bottom_percent": {"Mn 3d": 55, "O 2p": 33, "Sb 5s": 2, "Sb 5p": 1, "the rest": 10}, "shares_of_the_highest_filled_state_percent": {"O 2p": 54, "Mn 3d": 39, "Zn 3d": 2, "Sb 5p": 1, "the rest": 5}, "shares_of_the_lowest_empty_state_percent": {"Mn 3d": 55, "O 2p": 31, "Sb 5s": 2, "Sb 5p": 1, "Zn 3d": 1, "the rest": 11}}, "ground_state": {"method": "r²SCAN+U", "program": "our DFT code", "energy_above_hull_meV_per_atom": 85, "magnetic_order": "antiferromagnetic"}, "notes_on_the_results": {"notes": ["The remaining notes are on the crystal's structure and ground state.", "The electrons with a U may settle in several states, and this is the lowest that a search found in this cell."]}, "run_times": {"this_property": ["Our DFT code, r²SCAN+U single point with density of states (40 atoms, 72 k-points, 528-point k-mesh for the density of states, spin-polarised): 2.6 min on 16 vCPUs (AMD EPYC)."]}}